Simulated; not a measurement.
{"formula": "NaMo2(PO4)3", "space_group": "C2", "property": "relaxed structure and formation energy", "method": {"name": "r²SCAN+U (U = 2.7 eV on Mo)", "program": "dft", "known_error": "On oxides and halides with a U in our tests, it missed measured formation enthalpies by 0.03 eV per atom and volumes by 1% on average. Its competing phases and elements may have used one too. Put on one zero, their energies agreed within 0.13 meV per atom in nine of ten, but about one magnetic run in fifty ended in another state."}, "notes": ["A learned potential took the relaxation's first steps, and DFT finished it. No distortion of lower symmetry was looked for, except any that an order of spins or orbitals brings, so the crystal may be unstable against one.", "The hull is built from a list of measured and predicted phases of these elements, in the same method. Most of those were relaxed by a learned potential and then loosely by DFT, which in a few left the potential's cell as it was.", "The energies of the metals with a U, and of O₂, F₂ and Cl₂, each have a shift that is fitted to measured formation enthalpies.", "A label such as Mo1 counts that element's sites, in the structure's order.", "The formation energy is relative to bcc Na, Mo's fitted energy, black P (measured enthalpies usually start from red P or else from white P, which lies higher) and O₂'s fitted energy.", "Its gap is called direct or indirect in the zone of the magnetic cell, which is twice as large as the crystal's primitive cell and folds its bands.", "The gap in r²SCAN+U may be too narrow, but a U on Mo or W can also open a gap in a crystal that is really a metal.", "r²SCAN+U can choose the wrong magnetic order, or give one to a crystal that really has none.", "With a U, an order of the d orbitals can distort a crystal far more than it really does."], "caution": "Some of these results are doubtful; see the notes after them.", "values": {"formation_energy_eV_per_atom": -2.376, "energy_above_hull_meV_per_atom": 0, "band_gap_eV": 1.54, "gap_is_direct": false, "least_direct_gap_eV": 1.55, "density_g_per_cm3": 3.44, "volume_Å3_per_atom": 13.38, "magnetic_order": "antiferromagnetic", "kind_of_order_is_decided_in_this_method": true, "net_moment_μB_per_formula_unit": 0.0, "dimensions_of_bonding": 3, "is_polar": true, "nearest_neighbours_Å": {"P–O": 1.51, "Mo–O": 1.97, "Na–O": 2.4}, "neighbours": {"Na": "6 O at 2.40 to 2.49 Å", "Mo1 and Mo2": "6 O at 1.97 to 2.07 Å [MoO₆ octahedron, angles 83 to 97°]", "P1, P2, P3 and P4": "4 O at 1.51 to 1.55 Å", "O1, O2, O3, O4, O7 and O8": "1 P at 1.51 to 1.54 Å and 1 Mo at 1.97 to 2.04 Å (P–O–Mo 151 to 159°)", "O5, O6, O9, O10, O11 and O12": "1 P at 1.52 to 1.55 Å, 1 Mo at 1.99 to 2.07 Å (P–O–Mo 140 to 145°) and 1 Na at 2.40 to 2.49 Å"}, "shortest_distances_of_other_pairs_Å": {"Na–Mo": 3.17}, "lowest_mixture_of_other_formulas": [{"formula": "NaMoP2O7", "space_group": "P2_1/c", "share_of_atoms": 0.611, "formation_energy_eV_per_atom": -2.447, "structure_is_from": "the Materials Project"}, {"formula": "MoO(PO4)", "space_group": "P4/n", "share_of_atoms": 0.389, "formation_energy_eV_per_atom": -2.251, "structure_is_from": "the Materials Project"}], "energy_above_that_mixture_meV_per_atom": -5}, "measured": ["Measured at an unlisted temperature, in space group R-3c: a = 8.616 Å and c = 22.075 Å (Lii et al., Journal of Solid State Chemistry 78, 93, 1989; COD 1530285). The relaxed volume is 1.9% larger. The relaxed crystal is less symmetric than the measured one: its cell's shape differs by strains of up to 0.9%, and its atoms are displaced by up to 0.09 Å.", "Measured on NaMo2P3O12 (R-3c): volume 13.14 Å³/atom (diffraction)."], "structure": {"cell": {"a": 15.146, "b": 8.654, "c": 8.919, "beta": 124.48}, "sites": [["Na", "4c", 0.2475, 0, 0.2507], ["Mo", "4c", 0.1058, 0.4968, 0.318], ["Mo", "4c", 0.1056, 0.9974, 0.8186], ["P", "2a", 0, 0.2067, 0], ["P", "2b", 0, 0.2889, 0.5], ["P", "4c", 0.1437, 0.8529, 0.4968], ["P", "4c", 0.1454, 0.64, 0.9983], ["O", "4c", 0.0416, 0.9127, 0.3217], ["O", "4c", 0.0475, 0.5766, 0.8246], ["O", "4c", 0.0614, 0.1894, 0.6719], ["O", "4c", 0.0631, 0.305, 0.174], ["O", "4c", 0.0834, 0.1078, 0.0003], ["O", "4c", 0.0828, 0.3891, 0.4982], ["O", "4c", 0.1459, 0.8828, 0.6662], ["O", "4c", 0.1481, 0.5986, 0.1674], ["O", "4c", 0.1523, 0.6756, 0.4867], ["O", "4c", 0.1523, 0.8171, 0.9948], ["O", "4c", 0.2372, 0.9266, 0.5029], ["O", "4c", 0.2436, 0.5718, 0.011]], "relaxed_in": "r²SCAN+U (U = 2.7 eV on Mo)", "before_relaxation": {"source": "a measured one from the Crystallography Open Database", "space_group": "R-3c", "cell": {"a": 8.616, "c": 22.075}, "sites": [["Na", "6b", 0, 0, 0], ["Mo", "12c", 0, 0, 0.1444], ["P", "18e", 0.2891, 0, 0.25], ["O", "36f", 0.0201, 0.2014, 0.1932], ["O", "36f", 0.025, 0.1917, 0.9132]]}}, "notes_on_the_results": {"notes": ["The crystal's relaxation began in space group R-3c with 36 atoms in the primitive cell, and didn't keep that symmetry.", "Through its 6 O, Na shares faces with 2 Mo, and corners with 6 P. Through its 6 O, each Mo shares a face with 1 Na, and corners with 6 P. Through its 4 O, each P shares corners with 2 Na and 4 Mo.", "No other structure of this formula was found to lie lower.", "Occupations of the d shells' natural orbitals, out of 1 for each spin, with U = 2.7 eV on Mo: Mo1, majority 0.98, 0.97, 0.33, 0.31, 0.28 and minority 0.30, 0.29, 0.20, 0.15, 0.14; Mo2, majority 0.98, 0.97, 0.33, 0.31, 0.27 and minority 0.30, 0.29, 0.20, 0.15, 0.14.", "The electrons with a U may settle in several states, and this is the lowest that a search found in this cell. The orbitals with a U have less symmetry than the starting structure, and the atoms were free to follow."]}, "run_times": {"relaxation_and_ground_state": ["The learned potential PET-MAD, first guess at the structure, which DFT may not use (36 atoms): 12 s on 4 vCPUs (Intel Xeon).", "r²SCAN+U single point (36 atoms, 3×3×3 k-mesh, spin-polarised): 69 s on 4 vCPUs (AMD EPYC).", "r²SCAN+U search for the lowest filling of the orbitals, 2 runs (36 atoms, spin-polarised, light settings): 17 min (6 k-points) and 18 min (9 k-points) on 4 vCPUs (AMD EPYC).", "r²SCAN+U search for the lowest filling of the orbitals (72 atoms, 4 k-points, spin-polarised, light settings): 51 s on 16 vCPUs (AMD EPYC).", "r²SCAN+U single point, 4 runs (36 atoms, 3×3×3 k-mesh): from 33 s (light settings) to 2.7 min (spin-polarised) on 4 vCPUs (AMD EPYC), summing to 7.4 min.", "r²SCAN+U single point, 25 runs (spin-polarised): from 17 s (72 atoms, 8 k-points, light settings) to 92 s (72 atoms, 18 k-points, light settings) on 16 vCPUs, summing to 17 min.", "r²SCAN+U relaxation, 5 runs (spin-polarised): from 56 s (36 atoms, 72 k-points, 2 steps) to 3.8 min (72 atoms, 36 k-points, 8 steps) on 16 vCPUs (AMD EPYC), summing to 9.4 min.", "r²SCAN+U single point with band energies, 2 runs (72 atoms, 36 k-points, spin-polarised): 2.3 min (bands at 29 k-points) and 3.7 min (bands at 50 k-points) on 16 vCPUs (AMD EPYC).", "Together these used 12 vCPU-hours."]}}